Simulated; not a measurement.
{"defect": "a vacancy of O", "passivant": "H and OH", "place": "0.4 Å into the amorphous GeO₂ from interface 1, Ge(001) under GeO₂", "stack": "GeO₂ on Ge(001)", "series": ["the passivants of one O vacancy (at O181, a vacancy of O) in a stack of GeO₂ on Ge(001), by the passivant"], "model": "The clean cell has 193 atoms and is 11.4 × 11.4 Å in the plane. It repeats 18 Å of Ge and 11 Å of amorphous GeO₂, with no vacuum. In the plane the Ge has r²SCAN's lattice constant (a = 5.677 Å). The film is one small, fully bonded network of about 3.6 g/cm³, which stands in for the glass. The channel's atoms with one, two and three bonds to O number 4, 4 and 0 at interface 1, and 1, 4 and 3 at interface 2. The cell is one of 48 networks that were annealed by switching bonds under a model of springs, with six H atoms on chosen sorts of site. The learned potential PET-MAD relaxed the lowest, and r²SCAN chose among eight for a low energy, a clean gap, a small field in the channel and a usual density. The cell was aged until 47 anneals and pushes with PET-MAD proposed nothing that r²SCAN put 0.01 eV lower. r²SCAN then relaxed its atoms and its period. A real interface has many local structures, and this is only one.", "method": "Plane-wave PAW DFT in our DFT code, with waves that fade out about a cutoff of 510 eV and end at 561, the one k-point (¼, ¼, ¼) and 0.01 eV of Gaussian smearing. The meta-GGA r²SCAN and the screened hybrid HSE06 each relaxed all the atoms, at a fixed lattice. The learned potential PET-MAD, which knows no charge, relaxed 48 starts of the bare defect and 60 with the passivant, and proposed their forms. Rough neutral single points, and then the relaxed states' orbitals, suggested which charges could be stable with the Fermi level between about -1.6 and 1.7 eV on HSE06's scale below. No charge past ±4 was tried, nor past ±2 in a cell that differs from the clean one only by an O atom or an added H. r²SCAN relaxed the likeliest forms, and any that were built by rule, with the charge +2, +1, 0, −1 or −2 when bare and +2, +1 or 0 with the passivant. In each charge that the bare defect or the passivated one held, it also relaxed any new form among the lowest two that another learned potential found from those forms and 32 or more distortions. For the bare and the passivated defect that search had two rounds, whose starts and forms are counted together, repeats included. The second had more and other distortions, and handed up to twice as many forms to r²SCAN. In the end each charge's Gaussian was moved across the layers from the defect's centre, by its fitted dipole over that charge and by 4 Å at most. The dipole was fitted again there, and that correction is the one used unless it gave a lower energy. The forms were then ranked again. HSE06 relaxed the lowest of them, and further starts. Each charge's lowest state was then solved again with a free spin and a search for lower electronic states. A charge counts only if it stays at the defect, and its periodic images are removed by this study's own solution of Komsa and Pasquarello's model for layered dielectrics. The single points are only of the charges that HSE06 holds. So small a cell can't show a shallow level. A layer's band edges are calculated apart, in the same functional on a k-mesh, and lined up by the potential at its inner atoms. They are the bulk material's, and lack a thin layer's confinement, though a monolayer's are those of the lone sheet. A crystal's have r²SCAN's shift from spin–orbit coupling, which nothing else has, and a glass's lie in the tails of its bands. No energy has vibrations or temperature.", "known_errors": "Against 10 measured activation energies of H₂'s reaction with dangling bonds and of the H's loss, with zero-point terms, HSE06 was 0.35 eV off on average (16% of their size). That missed our marks, but beat predicting no change between like cases. The others' mean misses were: HISS 0.36 eV (17%), r²SCAN 0.39 eV (18%). At the Si and Ge of a channel, its barriers counted from H₂ in the gas were on average 0.33 eV too low (21%), and its energies to free an H atom 0.48 eV too high (18%). Some of the measured barriers count from H₂ dissolved in the oxide, which could move that first error by 0.1 eV (6%) either way. Those are all in Si, SiGe, SiC or SiO₂, and no other material's, passivant's or step's energy was checked. r²SCAN's anharmonic X–H stretches were on average 2.6% from 12 measured ones, some of them on free surfaces. That failed our check, as it did no better between like cases than predicting no change. Against 10 measured levels of dangling bonds at Si and SiC under SiO₂, HSE06 was 0.58 eV off on average (28% of the gap). That failed our check, as it did no better between like cases than predicting no change. On Si its +1/0 levels were on average 0.31 eV too low (28%), and its 0/−1 levels 0.13 eV too high (12%). On SiC those of a C adatom over a second-layer C, which may not be the measured centre, were 2.01 eV too high (62%). Against 46 measured levels of main-group defects in bulk crystals, placed in the middle of such stacks' channels, HSE06 gave a value for 43, and was 0.13 eV off on average (7% of the gap). That missed our marks, but beat predicting no change between like cases. Against 24 measured levels of transition metals placed likewise, HSE06 was 0.18 eV off on average (13% of the gap). That passed our check. Against 9 measured levels in insulators, which are less surely assigned, HSE06 gave a value for 7, and was 0.54 eV off on average (8% of the insulator's calculated gap), mostly too low. That missed our marks, but beat predicting no change between like cases. Against 36 measured valence offsets at insulators, HSE06 was 0.73 eV off on average (36% of their size), mostly too low. That missed our marks, but beat predicting no change between like cases. HSE06's isotropic hyperfine couplings were a median of 22% from 9 measured ones. That missed our marks, but beat predicting no change between like cases. This stack's HSE06 barrier for holes from Ge into amorphous GeO₂, as a mean over its interfaces, is 0.64 eV (16%) under the median of 3 laboratories' measurements, which span 0.9 eV. A 4×4 k-mesh moved r²SCAN's formation energies of seven defects by up to 0.03 eV (about 1%) in a stack on Si that is 12 Å wide, and a Si vacancy's by 0.18 eV (about 5%) in one of 11 Å. The search for forms had one round unless the method says two, and it can miss a lower one, above all in a glass. After one round, a harder search put some charge over 0.1 eV lower in r²SCAN in 18 of 70 random defects, by 0.55 eV on average (19% of those formation energies) and up to 1.3. After two, a third round did so in 8 of 50 others, by 0.47 eV on average (23% of those formation energies) and up to 1.0. A state with fewer than two unpaired electrons had our DFT code's light search for lower electronic states, and its standard one lowered none of 180 such states. In 139 defects, VASP's r²SCAN levels on the same structures differed by 0.02 eV on average (0.8% of the first layer's HSE06 gap). In 73 cases drawn at random, a wider search from another seed found a passivated form over 0.1 eV lower in r²SCAN for 21, by up to 3.44 eV (74% of its binding energy). In 69 cases, VASP's r²SCAN binding energy on the same structures differed by 0.03 eV on average (0.5%).", "notes": ["In each charge the search preferred forms in which each group stays whole. One with other bonds can be lower.", "At a level outside the gap of Ge, one of the two charges would in time give its carrier to those bands. It stays at the defect here, since this thin cell's gap is wider or its own atoms hold it.", "Bare: The defect may have further levels in its own layer's wider gap, since a charge whose orbital lies in the bands of Ge can't be kept on it here.", "With the passivant: The defect may have further levels in its own layer's wider gap, since a charge whose orbital lies in the bands of Ge can't be kept on it here.", "Bare: In a separate study of the same states, a cell of twice the area moved HSE06's level +2/+1 by -0.12 eV (19% of the gap). So the levels aren't converged to better than that."], "conventions": "Edges, levels and orbitals count from each functional's own valence edge of Ge, where that layer comes nearest to the bare defect. A built-in field makes that edge vary with depth, which moves any energy that changes the charge. A binding energy is what it takes to remove the passivant, and a reaction energy is negative where passivation gives energy off. An energy at an edge or at mid-gap has the Fermi level there in Ge, and each defect in its lowest held charge. Atoms keep their numbers in the clean stack, added ones follow those, and z runs across the layers. Each near atom is at its periodic image nearest the defect, so a bond may cross the cell's edge. An IAO charge is an atom's charge in our DFT code's intrinsic atomic orbitals.", "band_edges_eV": {"HSE06": {"Ge": {"valence": 0.0, "conduction": 0.67}, "amorphous GeO₂": {"valence": -3.54, "conduction": 1.65}}, "HISS": {"Ge": {"valence": 0.0, "conduction": 0.93}, "amorphous GeO₂": {"valence": -4.04, "conduction": 2.24}}, "TASK": {"Ge": {"valence": 0.0, "conduction": 0.73}, "amorphous GeO₂": {"valence": -3.12, "conduction": 2.11}}, "r²SCAN": {"Ge": {"valence": 0.0, "conduction": 0.26}, "amorphous GeO₂": {"valence": -2.87, "conduction": 1.07}}, "G₀W₀ from HSE06, in the bulk crystal, on HSE06's scale, with no like correction to the defect's levels": {"known_error": "G₀W₀'s edges aren't shown to be better than the hybrids'.", "Ge": {"valence": -0.51, "conduction": 0.27}}}, "binding_energy_eV": {"against a free H atom and a free OH radical": {"with both in charge +2": {"HSE06": 6.32, "HISS": 6.45, "r²SCAN": 6.48}, "with both in charge +1": {"HSE06": 5.37, "HISS": 5.35, "r²SCAN": 5.66}, "with both in charge 0": {"HSE06": 5.95, "HISS": 6.07, "r²SCAN": 6.24}, "at the valence edge": {"HSE06": 5.95, "HISS": 6.12, "r²SCAN": 6.24}, "at mid-gap": {"HSE06": 5.95, "HISS": 6.07, "r²SCAN": 6.24}, "at the conduction edge": {"HSE06": 5.95, "HISS": 6.07, "r²SCAN": 6.24}}}, "reaction_energy_at_mid-gap_eV": {"exchanging atoms with H₂ molecules and O₂ molecules": {"HSE06": -3.3, "HISS": -3.58, "r²SCAN": -3.45}, "from H₂O": {"HISS": -0.82, "r²SCAN": -0.97}}, "effect on the gap of Ge": {"bare, it is neutral across the gap; with the passivant, it is neutral across the gap": ["HSE06", "TASK", "r²SCAN"], "bare, it is neutral across the gap; with the passivant, it has a deep level in the gap": ["HISS"]}, "lowest_held_charges_as_the_Fermi_level_rises_through_that_gap": {"bare": {"HSE06": ["0"], "HISS": ["0"], "TASK": ["0"], "r²SCAN": ["0"]}, "passivated": {"HSE06": ["0"], "HISS": ["+2", "0"], "TASK": ["0"], "r²SCAN": ["0"]}}, "charge_transition_levels_eV": {"bare": {"+2/+1, which are never the lowest together in HSE06": {"HISS": -0.01}, "+2/0": {"HISS": -0.17, "TASK": -0.58, "r²SCAN": -0.52}, "+1/0, which are never the lowest together in HSE06": {"HSE06": -0.53, "TASK": -0.77, "r²SCAN": -0.72}, "0/−1, which are never the lowest together in HSE06": {"HSE06": 1.03, "HISS": 1.42, "TASK": 1.15, "r²SCAN": 0.66}, "0/−2": {"HSE06": 0.79, "HISS": 1.05, "TASK": 0.86, "r²SCAN": 0.5}, "−1/−2, which are never the lowest together in HSE06": {"r²SCAN": 0.35}}, "passivated": {"+2/+1, which are never the lowest together in HSE06": {"HSE06": 0.85, "HISS": 1.1, "TASK": 0.8, "r²SCAN": 0.5}, "+2/0": {"HSE06": -0.13, "HISS": 0.02, "TASK": -0.43, "r²SCAN": -0.4}, "+1/0, which are never the lowest together in HSE06": {"HSE06": -1.11, "HISS": -1.05, "TASK": -1.67, "r²SCAN": -1.3}}}, "agreement_of_the_functionals": {"spread_of_the_binding_energy_at_mid-gap": "0.29 eV, or 5% of HSE06's binding energy", "all_give_the_reaction_with_the_elements_one_sign": true}, "bare_at_mid-gap_in_HSE06": [{"charge": "0", "net_spin_moment_mu_B": 0, "atoms": [{"atom": "Ge121", "bonds_angstrom": {"O183": 1.765, "O167": 1.781, "O185": 1.797, "Ge95": 2.679}, "bond_angles_degrees": [97.4, 105.0, 105.2, 106.1, 111.7, 128.5], "iao_charge": 1.25, "iao_charge_in_the_clean_stack": 1.65}, {"atom": "Ge95", "bonds_angstrom": {"O170": 1.795, "Ge84": 2.471, "Ge85": 2.506, "Ge121": 2.679}, "bond_angles_degrees": [100.5, 102.0, 107.3, 107.7, 108.0, 127.9], "iao_charge": 0.46, "iao_charge_in_the_clean_stack": 0.94}], "distances_across_the_defect_angstrom": {"Ge121–Ge95": 2.68}, "new_bonds_angstrom": {"Ge95–Ge121": 2.68}, "largest_move_of_a_host_atom_angstrom": {"within 5 Å": 0.48, "beyond": 0.27}, "included_correction_for_periodic_images_eV": 0.0}], "passivated_in_HSE06": [{"charge": "+2", "net_spin_moment_mu_B": 0, "atoms": [{"atom": "H194", "bonds_angstrom": {"O195": 1.018}, "iao_charge": 0.39}, {"atom": "O195", "bonds_angstrom": {"H196": 0.987, "H194": 1.018, "Ge95": 1.99}, "bond_angles_degrees": [110.7, 111.1, 122.4]}, {"atom": "H196", "bonds_angstrom": {"O195": 0.987}, "iao_charge": 0.41}, {"atom": "Ge121", "bonds_angstrom": {"O183": 1.696, "O185": 1.731, "O167": 1.732, "O186": 1.845}, "bond_angles_degrees": [91.2, 104.8, 108.9, 110.6, 116.7, 120.7], "iao_charge": 1.66, "iao_charge_in_the_clean_stack": 1.65}, {"atom": "Ge95", "bonds_angstrom": {"O170": 1.757, "O195": 1.99, "Ge85": 2.413, "Ge84": 2.416}, "bond_angles_degrees": [100.4, 105.5, 106.6, 106.8, 108.8, 125.8], "iao_charge": 0.83, "iao_charge_in_the_clean_stack": 0.94}], "distances_across_the_defect_angstrom": {"Ge121–Ge95": 5.07}, "new_bonds_angstrom": {"Ge95–O195": 1.99, "Ge121–O186": 1.84, "H194–O195": 1.02, "O195–H196": 0.99}, "largest_move_of_a_host_atom_angstrom": {"within 5 Å": 1.36, "beyond": 0.39}, "included_correction_for_periodic_images_eV": 0.43}, {"charge": "+1", "net_spin_moment_mu_B": 1, "atoms": [{"atom": "H194", "bonds_angstrom": {"O164": 0.974}, "iao_charge": 0.41}, {"atom": "O195", "bonds_angstrom": {"H196": 0.966, "Ge121": 1.896, "Ge119": 2.085}, "bond_angles_degrees": [99.7, 108.3, 114.8], "iao_charge": -0.75}, {"atom": "H196", "bonds_angstrom": {"O195": 0.966}, "iao_charge": 0.41}, {"atom": "Ge121", "bonds_angstrom": {"O183": 1.742, "O185": 1.747, "O186": 1.878, "O195": 1.896, "O167": 1.925}, "iao_charge": 1.64, "iao_charge_in_the_clean_stack": 1.65}, {"atom": "Ge95", "bonds_angstrom": {"O170": 1.784, "Ge85": 2.428, "Ge84": 2.446}, "bond_angles_degrees": [104.3, 104.5, 117.1], "iao_charge": 0.4, "iao_charge_in_the_clean_stack": 0.94}], "distances_across_the_defect_angstrom": {"Ge121–Ge95": 4.68}, "new_bonds_angstrom": {"Ge119–O195": 2.08, "Ge121–O186": 1.88, "Ge121–O195": 1.9, "Ge125–O167": 1.92, "O164–H194": 0.97, "O195–H196": 0.97}, "largest_move_of_a_host_atom_angstrom": {"within 5 Å": 1.19, "beyond": 0.44}, "hirshfeld_spins": {"Ge95": 0.45, "Ge85": 0.1}, "hyperfine_couplings_MHz": [{"atom": "Ge95", "isotope": "Ge-73", "isotropic": -144.4, "principal_values": [-192.5, -120.6, -120.0]}, {"atom": "O170", "isotope": "O-17", "isotropic": -27.1, "principal_values": [-43.3, -19.5, -18.6]}, {"atom": "O195", "isotope": "O-17", "isotropic": -36.0, "principal_values": [-42.5, -32.7, -32.7]}, {"atom": "Ge85", "isotope": "Ge-73", "isotropic": -13.3, "principal_values": [-24.0, -8.4, -7.5]}], "localised_orbitals": [{"spin": "up", "filling": 1.0, "share_on_the_near_atoms": 0.47, "largest_shares": {"Ge95": 0.26, "Ge85": 0.09, "Ge84": 0.06, "H194": 0.05}}, {"eV": 0.53, "spin": "down", "filling": 0.0, "share_on_the_near_atoms": 0.54, "largest_shares": {"Ge95": 0.29, "Ge85": 0.09, "Ge84": 0.07, "H194": 0.06}}], "included_correction_for_periodic_images_eV": 0.15}, {"charge": "0", "net_spin_moment_mu_B": 0, "atoms": [{"atom": "H194", "bonds_angstrom": {"Ge95": 1.523}, "iao_charge": -0.05}, {"atom": "O195", "bonds_angstrom": {"H196": 0.968, "Ge121": 1.764}, "bond_angles_degrees": [119.0], "iao_charge": -0.81}, {"atom": "H196", "bonds_angstrom": {"O195": 0.968}, "iao_charge": 0.4}, {"atom": "Ge121", "bonds_angstrom": {"O195": 1.764, "O183": 1.771, "O185": 1.772, "O186": 1.867, "O167": 2.064}, "iao_charge": 1.62, "iao_charge_in_the_clean_stack": 1.65}, {"atom": "Ge95", "bonds_angstrom": {"H194": 1.523, "O170": 1.781, "Ge85": 2.41, "Ge84": 2.426}, "bond_angles_degrees": [104.1, 105.4, 107.6, 108.7, 113.7, 116.5], "iao_charge": 0.58, "iao_charge_in_the_clean_stack": 0.94}], "distances_across_the_defect_angstrom": {"Ge121–Ge95": 4.53}, "new_bonds_angstrom": {"Ge95–H194": 1.52, "Ge121–O186": 1.87, "Ge121–O195": 1.76, "Ge125–O167": 1.89, "O195–H196": 0.97}, "largest_move_of_a_host_atom_angstrom": {"within 5 Å": 1.14, "beyond": 0.44}, "included_correction_for_periodic_images_eV": 0.0, "near_atoms_angstrom": {"O195": [-0.69, 0.63, 0.66], "H194": [0.97, -0.44, -0.92], "H196": [-1.12, -0.18, 0.97], "Ge121": [0.47, 1.43, 1.72], "Ge95": [0.17, -1.02, -2.08], "O170": [-0.98, -2.2, -1.41], "O144": [-1.31, -2.03, 1.49], "O164": [1.59, -2.13, 1.01], "O167": [0.48, -0.31, 2.83], "Ge119": [0.31, -1.94, 2.17], "O183": [0.2, 2.99, 0.94], "O185": [2.24, 1.32, 1.8], "Ge84": [-1.25, 0.61, -3.19], "Ge92": [-2.58, 1.98, -1.48], "Ge97": [-0.87, 3.48, -0.39], "O150": [2.77, 2.27, -0.71], "O145": [-3.6, 0.98, -0.33], "O186": [0.04, 1.91, 3.48], "Ge122": [3.5, 2.07, 0.85], "Ge115": [-2.62, -3.22, 1.3], "Ge85": [1.65, -2.29, -3.49], "O148": [-4.06, -2.42, 1.87], "O147": [-4.35, 1.13, 2.57]}}], "hydrogen's_vibrations_in_r²SCAN": {"charge": "0", "stretches_with_only_that_bond's_atoms_moving_per_cm": [{"bond": "Ge95–H194", "length_angstrom": 1.523, "with_H": {"harmonic": 2143, "anharmonic_fundamental": 2075}, "with_D": {"harmonic": 1526, "anharmonic_fundamental": 1491}}, {"bond": "O195–H196", "length_angstrom": 0.972, "with_H": {"harmonic": 3598, "anharmonic_fundamental": 3368}, "with_D": {"harmonic": 2619, "anharmonic_fundamental": 2498}}]}, "higher_forms_with_the_passivant": {"charge +2": {"r²SCAN": [{"eV_higher": 0.24, "net_spin_moment_mu_B": 0, "new_bonds_angstrom": {"Ge121–O186": 1.97, "Ge121–O195": 2.11, "H194–O195": 0.99, "O195–H196": 1.01}}, {"eV_higher": 0.54, "net_spin_moment_mu_B": 0, "new_bonds_angstrom": {"Ge121–O186": 2.25, "Ge121–O195": 1.89, "O164–H194": 1.04, "O195–H196": 0.98}}, {"eV_higher": 0.86, "net_spin_moment_mu_B": 0, "new_bonds_angstrom": {"Ge119–O195": 2.1, "Ge121–O186": 1.91, "Ge121–O195": 1.97, "Ge125–O167": 1.99, "O164–H194": 0.97, "O195–H196": 0.97}}, {"eV_higher": 0.9, "net_spin_moment_mu_B": 0, "new_bonds_angstrom": {"Ge121–O186": 1.98, "Ge121–O195": 1.87, "Ge125–O167": 2.07, "O164–H194": 0.98, "O195–H196": 0.97}}, {"eV_higher": 1.0, "net_spin_moment_mu_B": 0, "new_bonds_angstrom": {"Ge85–H194": 1.77, "Ge95–H194": 1.67, "Ge95–O195": 1.79, "Ge121–O186": 1.87, "O195–H196": 0.98}, "broken_bonds_angstrom": {"Ge85–Ge95": 3.11}}]}, "charge 0": {"r²SCAN": [{"eV_higher": 0.19, "net_spin_moment_mu_B": 0, "new_bonds_angstrom": {"Ge95–O195": 1.79, "Ge121–O186": 1.88, "Ge121–H194": 1.51, "Ge125–O167": 1.86, "O195–H196": 0.97}}, {"eV_higher": 0.25, "net_spin_moment_mu_B": 0, "new_bonds_angstrom": {"Ge95–H194": 1.55, "Ge119–O195": 2.18, "Ge121–O186": 1.88, "Ge121–O195": 1.83, "Ge125–O167": 1.88, "O195–H196": 0.98}}, {"eV_higher": 0.43, "net_spin_moment_mu_B": 0, "new_bonds_angstrom": {"Ge95–H194": 1.51, "Ge121–O195": 1.78, "O195–H196": 0.97}}, {"eV_higher": 0.48, "net_spin_moment_mu_B": 0, "new_bonds_angstrom": {"Ge95–H194": 1.51, "Ge121–O186": 2.12, "Ge121–O195": 1.79, "Ge125–O167": 2.14, "O195–H196": 0.97}}, {"eV_higher": 1.09, "net_spin_moment_mu_B": 0, "new_bonds_angstrom": {"Ge119–O195": 2.12, "Ge121–O186": 1.86, "Ge121–O195": 1.85, "Ge125–O167": 1.88, "O164–H194": 1.06, "O195–H196": 0.97}}, {"eV_higher": 1.13, "net_spin_moment_mu_B": 0, "new_bonds_angstrom": {"Ge121–O186": 1.87, "Ge121–O195": 1.77, "Ge125–O167": 1.91, "O164–H194": 1.06, "O195–H196": 0.97}}]}}, "run_times": ["r²SCAN relaxation in our DFT code, 28 runs (192 to 193 atoms): 118 to 578 s each on 16 vCPUs (AMD EPYC, AMD EPYC 9755, Intel Xeon, Intel Xeon 6975P-C).", "search of the defect's forms with the learned potential PET-MAD, 4 runs (192 to 195 atoms): 104 to 393 s each on 16 vCPUs (AMD EPYC, Intel Xeon).", "r²SCAN single point with a search for lower states in our DFT code, 6 runs (192 to 193 atoms): 145 to 288 s each on 16 vCPUs (AMD EPYC).", "r²SCAN rough single points on the proposed forms in our DFT code, 13 runs (192 to 195 atoms): 28 to 221 s each on 16 vCPUs (AMD EPYC, AMD EPYC 9755, Intel Xeon 6975P-C).", "r²SCAN relaxation in our DFT code (192 atoms): 19 s on one H200.", "relaxations with a learned potential, and not DFT, 15 runs (192 to 195 atoms): 5 to 23 s each on one shared H100.", "HSE06 relaxation in our DFT code, 4 runs (192 to 193 atoms): 317 to 1,155 s each on 32 vCPUs (AMD EPYC, Intel Xeon).", "HSE06 single point with a search for lower states in our DFT code, 3 runs (192 to 193 atoms): 44 to 54 s each on one H200.", "HSE06 relaxation in our DFT code, 4 runs (192 atoms): 21 to 45 s each on one H200.", "HSE06 relaxation in our DFT code, 5 runs (192 to 195 atoms): 19 to 59 s each on one H100.", "HSE06 single point with a search for lower states in our DFT code, 5 runs (192 to 195 atoms): 42 to 60 s each on one H100.", "HSE06 single point with a search for lower states in our DFT code (192 atoms): 828 s on 32 vCPUs (AMD EPYC).", "r²SCAN relaxation in our DFT code, 27 runs (193 to 195 atoms): 12 to 35 s each on one H100.", "r²SCAN single point with a search for lower states in our DFT code, 4 runs (195 atoms): 13 to 17 s each on one H100.", "HISS single point with a search for lower states in our DFT code, 5 runs (192 to 193 atoms): 60 to 80 s each on one H200.", "HISS single point with a search for lower states in our DFT code (192 atoms): 892 s on 32 vCPUs (AMD EPYC).", "TASK single point with a search for lower states in our DFT code, 6 runs (192 to 193 atoms): 150 to 351 s each on 16 vCPUs (AMD EPYC).", "HISS single point with a search for lower states in our DFT code, 3 runs (195 atoms): 67 to 84 s each on one H100.", "TASK single point with a search for lower states in our DFT code, 3 runs (195 atoms): 13 to 26 s each on one H100.", "r²SCAN displacements of hydrogen in our DFT code (195 atoms): 1,172 s on 16 vCPUs (AMD EPYC 9755)."]}